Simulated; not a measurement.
{"formula": "Yb2ScNbO6", "space_group": "Fm-3m", "property": "Bader charges", "method": {"name": "r²SCAN, with Bader's analysis of the density", "program": "our DFT code", "known_error": "In our tests on over 100 crystals, our DFT code's and VASP's mean charges of an element differed by 0.01 e in the median, and by about 0.3 e at most, in perchlorates, where our DFT code's match a calculation with all the electrons."}, "notes": ["A Bader charge is not an oxidation state: in a salt it's usually smaller, and in an alloy it also counts how the atoms share the space.", "Our own script averages the atoms' charges, and gives any maximum of the density on a bond between two like atoms of a non-metal or metalloid to those atoms.", "The values leave out spin–orbit coupling.", "The remaining notes are on the crystal's structure and ground state.", "r²SCAN binds trivalent Yb too weakly, by about 0.6 eV for each Yb atom beyond its usual error, and divalent YbCl₂ by 0.4, in our tests against measurement.", "r²SCAN puts ytterbium's filled 4f states too high, so the real gap may be much wider than r²SCAN's.", "With spin–orbit coupling a gap in r²SCAN is usually too narrow, so it needn't be nearer the real one than the gap without."], "values": {"mean_charges_e": {"Yb": 1.71, "Sc": 2.07, "Nb": 2.82, "O": -1.39}, "mean_basin_volumes_Å3": {"Yb": 15.8, "Sc": 7.6, "Nb": 8.5, "O": 13.4}}, "structure": {"cell": {"a": 8.001}, "sites": [["Yb", "8c", 0.25, 0.25, 0.25], ["Sc", "4a", 0, 0, 0], ["Nb", "4b", 0.5, 0.5, 0.5], ["O", "24e", 0.2543, 0, 0]], "relaxed_in": "r²SCAN", "starting_structure": "a calculated one from the Alexandria database"}, "ground_state": {"method": "r²SCAN", "program": "our DFT code", "energy_above_hull_meV_per_atom": 218, "magnetic_order": "none"}, "notes_on_the_results": {"notes": ["The remaining notes are on the crystal's structure and ground state.", "Another structure of this formula, one built by analogy with a form of Ca₂ScNbO₆, in space group P2_1/c, lies 197 meV per atom below the crystal.", "Spin–orbit coupling takes the ground state's density of states at the Fermi level from 0.00 to 2.30 per eV per atom."]}, "run_times": {"this_property": ["Our DFT code, r²SCAN single point with Bader charges (10 atoms, 7×7×7 k-mesh): 21 s on 4 vCPUs (Intel Xeon)."]}}